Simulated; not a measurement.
{"formula": "YbFe2O4", "space_group": "R-3m", "property": "a calculation that gave no result", "of": "relaxed structure and ground state", "method": {"name": "rev-vdW-DF2", "program": "VASP 6.6.1", "in_general": "The crystal is relaxed with density functional theory in VASP, a plane-wave PAW code, using rev-vdW-DF2, a nonlocal van der Waals functional, with spin. DFT starts from a learned potential's guess (PET-MAD or PET-OMat) where that lies near the starting structure, and from the starting structure too where the guess goes far. A few collinear magnetic orders are tried wherever a moment survives, and the relaxation keeps the starting symmetry unless such an order lowers it. All this is at 0 K, for perfectly ordered crystals, without zero-point energy, spin–orbit coupling or a Hubbard U. VASP gives the energies, forces and stresses, and our own optimiser moves the atoms and the cell, with the stress corrected for the finite cutoff."}, "notes": ["Its times may leave out other runs that it had begun."], "structure": {"relaxed_in": null, "starting_structure": "a measured one from the Crystallography Open Database", "before_relaxation": {"space_group": "R-3m", "cell": {"a": 3.455, "c": 25.054}, "sites": [["Yb", "3a", 0, 0, 0], ["Fe", "6c", 0, 0, 0.215], ["O", "6c", 0, 0, 0.1292], ["O", "6c", 0, 0, 0.2925]]}}, "notes_on_the_results": {"notes": ["The electrons did not reach self-consistency."]}, "run_times": {"this_calculation": ["VASP, rev-vdW-DF2 single point, 19 runs: from 2.0 min (7 atoms, 200 k-points, spin-polarised, light settings) to 1.9 h (14 atoms, 100 k-points, spin-polarised, light settings) on 16 vCPUs, summing to 9.5 h.", "The learned potential PET-OMat, finite-difference Hessian to precondition DFT's relaxation, 4 runs: from 11 s (14 atoms) to 12 s (7 atoms) on 4 vCPUs, summing to 45 s.", "VASP, rev-vdW-DF2 relaxation (7 atoms, 338 k-points, spin-polarised, 14 steps): 74 min on 16 vCPUs (AMD EPYC).", "VASP, rev-vdW-DF2 single point, with its SCF unconverged, 8 runs (14 atoms, spin-polarised): from 80 min (100 k-points, light settings) to 5.8 h (392 k-points) on 16 vCPUs, summing to 31 h.", "VASP, check of an input that wasn't run, unfinished, 7 runs: 1 to 3 s each on 16 vCPUs, summing to 13 s.", "VASP, rev-vdW-DF2 relaxation, with its SCF unconverged, 6 runs (14 atoms, 135 k-points, spin-polarised): 57 min to 3.9 h each on 16 vCPUs, summing to 13 h.", "Together these used 879 vCPU-hours."]}}